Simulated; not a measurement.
{"formula": "C10H10Cl6OZr", "space_group": "P-1", "property": "spin–orbit splittings at the band edges", "method": {"name": "r²SCAN with spin–orbit coupling", "program": "dft", "known_error": "In our tests on 11 semiconductors with no atom heavier than tellurium, r²SCAN's split-off energies were typically 5% under the measured ones (in Carrier and Wei, arXiv:cond-mat/0403409), while its gaps are usually too narrow, and its spin splittings have had only one test against measurement (Sakano et al., arXiv:1205.3005)."}, "notes": ["The bands, and so the gap, were made self-consistent with spin–orbit coupling, with no atom moved.", "The crystal has an inversion, which with time reversal keeps every level twofold, so no band's spins are split.", "Coordinates of k are in the reciprocal axes of the conventional cell.", "The remaining notes are on the crystal's structure and ground state.", "In a crystal of molecules, the gap in r²SCAN+rVV10 was typically 35 to 45% narrower than by G₀W₀ in our tests."], "structure": {"cell": {"a": 9.188, "b": 9.608, "c": 9.963, "alpha": 65.28, "beta": 74.63, "gamma": 85.19}, "sites": [["Zr", "2i", 0.1698, 0.1587, 0.4218], ["H", "2i", 0.0422, 0.1658, 0.8322], ["H", "2i", 0.105, 0.1791, 0.0557], ["H", "2i", 0.1819, 0.7053, 0.2509], ["H", "2i", 0.1646, 0.4686, 0.7366], ["H", "2i", 0.2701, 0.6375, 0.6145], ["H", "2i", 0.3147, 0.4184, 0.9132], ["H", "2i", 0.352, 0.5684, 0.1143], ["H", "2i", 0.4174, 0.5907, 0.7921], ["H", "2i", 0.3957, 0.9176, 0.1987], ["H", "2i", 0.4946, 0.9087, 0.3365], ["C", "2i", 0.0061, 0.2328, 0.018], ["C", "2i", 0.0294, 0.774, 0.1054], ["C", "2i", 0.0803, 0.6641, 0.7763], ["C", "2i", 0.0899, 0.6867, 0.9068], ["C", "2i", 0.1574, 0.7009, 0.1522], ["C", "2i", 0.2086, 0.5726, 0.7334], ["C", "2i", 0.2196, 0.6153, 0.9513], ["C", "2i", 0.2535, 0.6224, 0.0761], ["C", "2i", 0.3029, 0.541, 0.8486], ["C", "2i", 0.4896, 0.8709, 0.2492], ["O", "2i", 0.0215, 0.2875, 0.2932], ["Cl", "2i", 0.0815, 0.9386, 0.3635], ["Cl", "2i", 0.204, 0.3537, 0.4982], ["Cl", "2i", 0.302, 0.964, 0.5859], ["Cl", "2i", 0.3418, 0.0629, 0.8989], ["Cl", "2i", 0.3722, 0.2257, 0.1959], ["Cl", "2i", 0.4675, 0.6677, 0.3356]], "relaxed_in": "r²SCAN+rVV10", "starting_structure": "a measured one from the Crystallography Open Database"}, "values": {"r²SCAN_gap_without_the_coupling_eV": 2.98, "r²SCAN_gap_with_the_coupling_eV": 2.98, "valence_top_at": "zone-boundary point k = (0.5, 0, 0.5)", "conduction_bottom_at": "zone-boundary point k = (0.5, 0.5, 0.5)", "valence_spin_splitting_meV": 0, "valence_spin_splitting_coefficient_α_eV_Å": 0, "conduction_spin_splitting_meV": 0, "conduction_spin_splitting_coefficient_α_eV_Å": 0}, "ground_state": {"method": "r²SCAN+rVV10", "program": "dft", "energy_above_hull_meV_per_atom": 117, "magnetic_order": "none"}, "notes_on_the_results": {"notes": ["Without the coupling, neither edge is a threefold level that lies clear of the other bands, so no split-off energy is given."]}, "run_times": {"this_property": ["r²SCAN single point, 2 runs (56 atoms): 10 s (18 k-points) and 21 s (60 k-points) on 16 vCPUs (AMD EPYC).", "r²SCAN single point with band energies, 2 runs (56 atoms, 18 k-points): 28 s (bands at 70 k-points) and 32 s (bands at 59 k-points) on 16 vCPUs (AMD EPYC).", "r²SCAN+SOC single point with band energies (56 atoms, 18 k-points, with a search for the band edges over many further k-points): 58 s on 16 vCPUs (AMD EPYC).", "Together these used 40 vCPU-minutes."]}}